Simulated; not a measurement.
{"material": "amorphous SiO₂/largely crystalline HfO₂ with an oxide layer of 50% La and 50% Nb, at 10.9×10¹⁴ cations/cm²", "family": "thinner and thicker dipole layers between amorphous silica and largely crystalline hafnia", "design": {"dopant": "La", "codopant": "Nb", "share": 50, "cations": 12}, "added_cations_1e14_per_cm2": {"La": 5.44, "Nb": 5.44}, "method": "Learned potentials made this structure. NEP89 quenched the two films, and PET-MAD relaxed them, and then, with every mass set to 25 u, melted the middle of the stack at 5000 K, held it at 3200 K for 4.5 ps, cooled it to 1400 K in 9 ps and then to 100 K, and relaxed it. r²SCAN at 500 eV (PAW, Γ point, dipole correction) then relaxed it for up to 12 steps, towards 0.12 eV/Å. Atoms tagged 0 stayed where the potentials put them, and those tagged 2 moved as one body. The undoped stacks' and crystalline oxides' values were calculated beforehand in the DFT code, with the same PAW files. A threshold shift is the vacuum step of a blank, which is the same stack with a layer of HfO₂, less this stack's. The blank's layer has as many cations as this one. What HSE06 adds to the blank is taken from a blank with eight. No cell was tested for whether bonds still join the silica to the hafnia.", "check_against_measurements": "At this dose the method failed its check. With La, Al and Y, mean shifts from the blank were 0.37 V off, where predicting no shift gives 0.29, though the three came out in the measured order. From the stack with no layer, which wasn't the check's zero, they were 0.20 V off. The measured values were interpolated or scaled from other doses, and the other elements and quantities are unchecked at this one. Measured with La alone, in other stacks: −55 mV for each 10¹⁴/cm² (Suarez-Segovia et al., IEEE Electron Device Letters), and −0.35 V from a cap of unknown dose (Sato et al., VLSI Symposium 2008). No measured shift was compared for Nb.", "limits": "There is no silicon channel, gate metal or fixed charge, and the layer was put at the interface by hand. The potentials have no explicit long-range electrostatics. PET-MAD's energies favour large dipoles more than r²SCAN's do, so it probably exaggerates differences between layers. The slab's free faces can set its gap. The melt's height is fixed by an assumed volume for each oxide, which the added thickness mostly repeats.", "note": "This is one small glass. Its step scatters from glass to glass by 0.6 to 1.2 V, depending on the layer, so only the mean of many is a prediction. A state's shares are as the DFT code divides it among the atoms, and another division would give other shares.", "zero_of_the_shifts": "The blank only adds HfO₂ to HfO₂, which should shift nothing, yet its vacuum step lies 0.41 ± 0.05 V from that of the stack with no layer, for an unknown cause. So the zero of these shifts is unsure by about that much, and those from the blank were mostly more negative than the measured ones.", "threshold_shift_of_all_cells_V": {"mean": -0.447, "standard_error": 0.075, "cells": 128, "mean_from_the_stack_with_no_layer": -0.037}, "r2SCAN": {"vacuum_step_hafnia_less_silica_eV": -0.961, "slab_gap_eV": 3.014, "highest_filled_state_shares": {"Si": 0.0, "O": 0.96, "Hf": 0.04, "Nb": 0.0, "La": 0.0}, "lowest_empty_state_shares": {"Si": 0.01, "O": 0.28, "Hf": 0.0, "Nb": 0.68, "La": 0.02}, "threshold_shift_V": -0.862, "largest_force_left_eV_per_angstrom": 0.063, "dopants": {"La": {"effective_coordination_number": 5.05, "oxygen_bond_angstrom": 2.418, "share_of_its_oxygens_on_Si": 0.48, "share_of_its_oxygens_on_Hf": 0.23}, "Nb": {"effective_coordination_number": 4.24, "oxygen_bond_angstrom": 1.901, "share_of_its_oxygens_on_Si": 0.23, "share_of_its_oxygens_on_Hf": 0.35}}, "Si_O_Si_bridges": 41, "oxygens_on_one_Si": 14, "O_O_bonds": 0}, "structure_from_the_learned_potentials": {"cell_angstrom": [10.5, 10.5, 31.0], "elements": "Si Si Si O O O O O Si O O O O O O O O O Si O Si O O O Si O O O O O Si O Si O O Si Si O Si Si Si O O O Si O O O Si O O Si O Si Si O O O O O O O O Si O O O Si Si O Si Si Hf O O Hf Hf O Hf O O O O O O Hf O Hf O Hf Hf O O Hf Hf O O O O Hf O O Hf O O O O Hf Hf Hf O Hf O O O O O Hf O O O O O Hf O Hf Hf O Hf O O O Hf O Hf O O O O O Hf O O O Nb O O O O O O O O O O O O O La O Nb O La La La O O O O Nb La O O O Nb Nb Nb La O O", "tags": "101000110010010110110100101010110101100011110110011011010001100101011000122122212221121222221212122211121121112211112121112121221111222221211121111111111111111111111111111111111111", "positions_angstrom": [[4.784, 6.797, 10.917], [5.356, 6.507, 5.819], [5.562, 1.542, 9.147], [4.18, 5.397, 5.658], [1.628, 4.806, 5.586], [1.114, 8.47, 7.753], [4.694, 2.498, 10.21], [3.367, 3.277, 12.157], [8.049, 5.33, 6.031], [6.78, 2.412, 8.484], [9.963, 6.61, 18.119], [6.089, 2.103, 5.967], [2.906, 4.525, 7.882], [1.187, 2.662, 13.627], [0.042, 10.028, 5.954], [7.866, 3.285, 11.247], [1.85, 5.179, 12.894], [6.75, 5.894, 5.226], [2.992, 5.565, 9.138], [3.433, 0.751, 11.726], [1.043, 8.726, 6.161], [5.455, 7.794, 9.808], [2.514, 9.02, 5.602], [9.442, 9.755, 8.287], [0.394, 1.858, 9.472], [4.476, 9.098, 7.505], [3.439, 7.554, 11.455], [7.927, 3.803, 6.539], [3.748, 7.369, 14.08], [8.487, 1.21, 6.736], [9.132, 3.987, 10.525], [1.957, 2.146, 9.996], [0.017, 8.71, 8.911], [10.157, 4.588, 11.641], [3.513, 2.834, 5.945], [0.565, 8.647, 11.826], [9.039, 0.569, 17.323], [0.571, 7.324, 5.5], [4.574, 1.642, 6.318], [4.758, 7.742, 8.339], [3.261, 2.153, 10.943], [10.068, 0.955, 10.492], [6.189, 0.325, 9.936], [9.89, 9.461, 12.503], [0.358, 5.767, 5.94], [10.081, 3.254, 9.441], [0.816, 9.076, 10.274], [5.62, 6.753, 7.402], [9.351, 6.058, 8.465], [1.711, 5.475, 10.146], [8.6, 5.197, 9.599], [4.083, 9.208, 5.924], [4.305, 5.405, 10.176], [0.941, 5.56, 11.603], [9.804, 0.37, 7.158], [9.668, 7.408, 9.274], [4.896, 7.964, 5.2], [0.142, 5.61, 7.56], [4.504, 1.344, 7.923], [7.156, 8.912, 13.259], [1.433, 4.732, 17.126], [0.369, 1.413, 7.863], [4.37, 0.25, 5.501], [2.37, 3.714, 13.448], [9.456, 5.36, 5.204], [0.427, 7.052, 11.888], [3.315, 7.041, 8.506], [3.298, 8.323, 12.867], [4.322, 0.556, 13.102], [8.207, 6.273, 7.351], [3.06, 4.377, 6.259], [7.349, 2.369, 6.948], [6.373, 7.562, 20.447], [9.855, 5.156, 25.744], [6.359, 7.963, 25.799], [8.044, 10.27, 21.597], [1.109, 9.114, 25.368], [9.857, 10.406, 25.745], [8.106, 3.864, 25.373], [7.745, 1.509, 17.726], [1.107, 7.644, 23.978], [1.106, 5.12, 23.786], [2.856, 5.156, 25.74], [1.188, 3.596, 19.963], [6.859, 3.145, 14.63], [2.857, 1.281, 24.27], [8.832, 9.482, 17.58], [8.109, 9.113, 25.373], [6.354, 2.714, 25.8], [6.356, 1.277, 24.275], [1.106, 3.864, 25.368], [8.105, 2.393, 23.986], [4.688, 0.997, 20.157], [2.858, 6.53, 24.27], [8.178, 5.164, 21.648], [4.615, 10.37, 23.787], [6.33, 9.0, 21.929], [2.858, 7.966, 25.795], [4.612, 5.121, 23.788], [4.607, 3.864, 25.37], [2.77, 3.728, 21.931], [2.828, 6.274, 22.07], [1.03, 10.1, 21.696], [8.108, 7.643, 23.984], [8.244, 6.7, 20.252], [9.909, 6.163, 22.224], [8.106, 5.117, 23.79], [3.022, 7.418, 19.97], [9.436, 8.299, 19.208], [2.914, 2.31, 20.409], [4.61, 7.645, 23.982], [9.855, 1.278, 24.272], [0.925, 9.097, 18.967], [9.831, 9.097, 21.146], [1.278, 6.128, 19.988], [6.355, 3.787, 22.072], [8.106, 10.368, 23.79], [6.217, 2.408, 20.694], [6.356, 5.154, 25.747], [9.674, 3.776, 21.435], [6.369, 6.297, 22.11], [7.712, 4.971, 16.895], [1.105, 10.37, 23.786], [10.021, 2.201, 20.172], [9.86, 7.966, 25.796], [4.554, 10.083, 21.609], [4.611, 9.114, 25.37], [1.105, 2.393, 23.978], [1.1, 4.966, 21.693], [1.841, 9.029, 12.856], [6.312, 0.99, 22.164], [1.218, 0.96, 20.236], [6.358, 6.528, 24.274], [4.608, 2.395, 23.98], [9.856, 6.529, 24.271], [6.358, 10.404, 25.748], [2.858, 10.407, 25.738], [3.295, 3.992, 14.746], [2.855, 2.716, 25.794], [5.962, 0.599, 15.771], [4.537, 4.917, 21.711], [2.924, 0.985, 22.111], [9.857, 2.716, 25.797], [2.692, 8.984, 21.375], [6.423, 6.388, 16.596], [6.921, 6.287, 14.603], [9.893, 1.001, 22.093], [2.978, 7.253, 18.026], [7.276, 4.008, 19.732], [7.62, 9.228, 19.816], [3.503, 10.143, 17.55], [10.227, 1.108, 18.277], [4.896, 5.486, 16.622], [5.775, 8.17, 15.793], [3.447, 0.957, 14.368], [5.79, 1.296, 13.012], [2.573, 1.917, 18.303], [8.073, 1.442, 20.352], [8.075, 0.117, 11.274], [4.671, 6.276, 20.198], [7.437, 3.453, 17.963], [1.158, 0.128, 16.275], [6.04, 3.786, 12.436], [3.908, 2.194, 16.305], [0.351, 0.641, 14.051], [6.509, 7.373, 18.193], [8.502, 1.177, 13.251], [5.702, 3.004, 17.683], [9.533, 3.642, 18.556], [7.268, 1.384, 14.665], [5.785, 9.709, 17.812], [5.719, 6.45, 12.19], [4.732, 8.805, 19.892], [4.54, 9.404, 13.02], [1.737, 0.12, 18.005], [0.372, 5.035, 18.536], [6.0, 7.75, 13.889], [2.815, 6.319, 16.079], [4.547, 3.517, 20.195], [8.998, 0.905, 15.704]]}, "structure_after_r2SCAN": {"cell_angstrom": [10.5, 10.5, 31.0], "elements": "Si Si Si O O O O O Si O O O O O O O O O Si O Si O O O Si O O O O O Si O Si O O Si Si O Si Si Si O O O Si O O O Si O O Si O Si Si O O O O O O O O Si O O O Si Si O Si Si Hf O O Hf Hf O Hf O O O O O O Hf O Hf O Hf Hf O O Hf Hf O O O O Hf O O Hf O O O O Hf Hf Hf O Hf O O O O O Hf O O O O O Hf O Hf Hf O Hf O O O Hf O Hf O O O O O Hf O O O Nb O O O O O O O O O O O O O La O Nb O La La La O O O O Nb La O O O Nb Nb Nb La O O", "tags": "101000110010010110110100101010110101100011110110011011010001100101011000122122212221121222221212122211121121112211112121112121221111222221211121111111111111111111111111111111111111", "positions_angstrom": [[4.799, 6.74, 10.85], [5.356, 6.507, 5.819], [5.572, 1.534, 9.136], [4.18, 5.397, 5.658], [1.628, 4.806, 5.586], [1.114, 8.47, 7.753], [4.709, 2.495, 10.174], [3.351, 3.239, 12.073], [8.049, 5.33, 6.031], [6.78, 2.412, 8.484], [9.976, 6.335, 17.878], [6.089, 2.103, 5.967], [2.906, 4.525, 7.882], [1.167, 2.641, 13.559], [0.042, 10.028, 5.954], [7.82, 3.338, 11.259], [1.874, 5.147, 12.879], [6.75, 5.894, 5.226], [2.993, 5.557, 9.126], [3.41, 0.702, 11.573], [1.043, 8.726, 6.161], [5.479, 7.778, 9.79], [2.514, 9.02, 5.602], [9.442, 9.755, 8.287], [0.388, 1.844, 9.468], [4.476, 9.098, 7.505], [3.446, 7.477, 11.384], [7.927, 3.803, 6.539], [3.855, 7.295, 13.974], [8.487, 1.21, 6.736], [9.107, 3.974, 10.534], [1.951, 2.197, 9.924], [0.017, 8.71, 8.911], [10.188, 4.506, 11.629], [3.513, 2.834, 5.945], [0.592, 8.561, 11.802], [8.983, 0.327, 17.119], [0.571, 7.324, 5.5], [4.574, 1.642, 6.318], [4.758, 7.742, 8.339], [3.262, 2.14, 10.852], [10.145, 0.882, 10.495], [6.188, 0.288, 9.882], [9.908, 9.366, 12.462], [0.358, 5.767, 5.94], [9.987, 3.183, 9.436], [0.86, 9.008, 10.26], [5.62, 6.753, 7.402], [9.351, 6.058, 8.465], [1.715, 5.439, 10.129], [8.63, 5.21, 9.615], [4.083, 9.208, 5.924], [4.322, 5.359, 10.111], [0.949, 5.5, 11.585], [9.804, 0.37, 7.158], [9.641, 7.426, 9.256], [4.896, 7.964, 5.2], [0.142, 5.61, 7.56], [4.504, 1.344, 7.923], [7.184, 8.871, 13.082], [1.442, 4.452, 16.861], [0.369, 1.413, 7.863], [4.37, 0.25, 5.501], [2.375, 3.646, 13.364], [9.456, 5.36, 5.204], [0.403, 6.977, 11.865], [3.315, 7.041, 8.506], [3.341, 8.252, 12.793], [4.283, 0.494, 12.955], [8.207, 6.273, 7.351], [3.06, 4.377, 6.259], [7.349, 2.369, 6.948], [6.374, 7.281, 20.199], [9.863, 4.84, 25.47], [6.366, 7.647, 25.525], [8.046, 9.987, 21.34], [1.116, 8.798, 25.094], [9.865, 10.09, 25.471], [8.114, 3.548, 25.099], [7.689, 1.243, 17.564], [1.115, 7.328, 23.704], [1.113, 4.804, 23.512], [2.864, 4.841, 25.466], [1.188, 3.3, 19.704], [6.875, 3.007, 14.597], [2.865, 0.965, 23.996], [8.792, 9.233, 17.334], [8.117, 8.797, 25.099], [6.362, 2.398, 25.526], [6.364, 0.961, 24.001], [1.114, 3.548, 25.094], [8.112, 2.077, 23.712], [4.722, 0.703, 19.863], [2.866, 6.214, 23.996], [8.191, 4.882, 21.373], [4.623, 10.054, 23.513], [6.336, 8.701, 21.694], [2.866, 7.651, 25.521], [4.62, 4.805, 23.514], [4.615, 3.548, 25.096], [2.777, 3.43, 21.665], [2.842, 5.973, 21.803], [1.038, 9.803, 21.424], [8.115, 7.327, 23.71], [8.253, 6.444, 20.005], [9.924, 5.87, 21.948], [8.114, 4.801, 23.516], [3.036, 7.12, 19.745], [9.419, 8.034, 18.946], [2.925, 2.025, 20.147], [4.617, 7.329, 23.708], [9.862, 0.962, 23.998], [0.886, 8.822, 18.697], [9.828, 8.82, 20.879], [1.302, 5.826, 19.728], [6.354, 3.472, 21.819], [8.114, 10.052, 23.516], [6.238, 2.127, 20.42], [6.364, 4.838, 25.473], [9.684, 3.502, 21.151], [6.374, 5.984, 21.836], [7.743, 4.797, 16.705], [1.113, 10.054, 23.512], [10.04, 1.905, 19.912], [9.868, 7.65, 25.522], [4.57, 9.8, 21.343], [4.618, 8.798, 25.096], [1.112, 2.077, 23.705], [1.102, 4.664, 21.424], [1.872, 8.926, 12.82], [6.299, 0.694, 21.885], [1.246, 0.652, 19.951], [6.366, 6.212, 24.0], [4.615, 2.079, 23.706], [9.864, 6.213, 23.998], [6.365, 10.088, 25.475], [2.866, 10.091, 25.464], [3.367, 3.882, 14.614], [2.863, 2.4, 25.52], [5.916, 0.427, 15.578], [4.554, 4.617, 21.44], [2.934, 0.686, 21.834], [9.865, 2.4, 25.523], [2.69, 8.691, 21.12], [6.494, 6.218, 16.372], [6.978, 6.16, 14.388], [9.932, 0.715, 21.823], [2.964, 6.99, 17.808], [7.32, 3.763, 19.512], [7.609, 8.984, 19.583], [3.485, 9.9, 17.353], [10.204, 0.84, 18.043], [4.952, 5.36, 16.369], [5.894, 8.069, 15.63], [3.366, 0.864, 14.201], [5.727, 1.267, 12.912], [2.56, 1.677, 18.054], [8.097, 1.175, 20.134], [8.095, -0.051, 11.148], [4.686, 5.983, 19.931], [7.479, 3.245, 17.728], [1.125, -0.126, 16.048], [6.02, 3.788, 12.468], [3.9, 2.025, 16.158], [0.328, 0.59, 13.906], [6.557, 7.176, 17.987], [8.448, 1.086, 13.074], [5.731, 2.842, 17.49], [9.547, 3.358, 18.276], [7.224, 1.236, 14.503], [5.801, 9.526, 17.647], [5.749, 6.38, 12.092], [4.731, 8.518, 19.664], [4.554, 9.357, 12.885], [1.716, -0.151, 17.769], [0.387, 4.757, 18.272], [6.068, 7.684, 13.761], [2.798, 6.112, 15.842], [4.556, 3.228, 19.936], [8.956, 0.721, 15.519]]}, "run_times": ["melt and quench of 2 cells with the learned potential PET-MAD, 64 runs (180 atoms): 2,250 to 5,180 s each on 4 vCPUs (AMD EPYC, Intel Xeon).", "r²SCAN relaxation, 128 runs (180 atoms): 137 to 967 s each on 16 vCPUs (AMD EPYC, Intel Xeon).", "HSE06 single point, 4 runs (180 atoms): 591 to 1,078 s each on 16 vCPUs (AMD EPYC, Intel Xeon)."]}